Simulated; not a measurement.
{"formula": "ZrNi4In", "space_group": "F-43m", "property": "vacancy", "of": {"defect": "Zr vacancy", "charge": 0}, "method": {"name": "r²SCAN supercell, relaxed in a fixed cell", "program": "dft", "known_error": "In 25 pure metals the vacancy's energy was 0.3 eV from the measured one on average and up to 1.1 eV off; no alloy or metallic compound was checked, and of magnetic compounds only two oxides, whose O vacancies were 0.3 and 0.9 eV too high."}, "notes": ["It is in a ferromagnetic supercell of 48 atoms that repeats every 9.7 Å.", "In the compound the chemical potential of Zr is at most its element's, and wherever it is lower, the vacancy costs less by as much."], "caution": "Some of these results are doubtful; see the notes after them.", "structure": {"cell": {"a": 6.861}, "sites": [["Zr", "4a", 0, 0, 0], ["Ni", "16e", 0.6248, 0.6248, 0.6248], ["In", "4c", 0.25, 0.25, 0.25]], "relaxed_in": "r²SCAN", "starting_structure": "a calculated one from the Materials Project"}, "values": {"formation_energy_with_its_atom_put_in_its_element_eV": 2.24, "the_same_with_no_atom_moved_eV": 3.47, "element_as": "ω-Zr (space group P6/mmm, lower in r²SCAN than its usual form)", "change_of_net_moment_muB": null}, "ground_state": {"method": "r²SCAN", "program": "dft", "energy_above_hull_meV_per_atom": 0, "magnetic_order": "ferromagnetic", "kind_of_order_is_decided_in_this_method": false}, "notes_on_the_results": {"notes": ["Relaxing moves the nearest atoms: 12 Ni by 0.09 Å outwards; 4 In by 0.50 Å inwards.", "It changes the crystal's net moment by −0.56 μB. The supercell loses most of its net moment, so a lone defect's effect on the moment may be very different.", "A learned potential (PET-OMat) gave DFT its first guess, and found no other low minimum by pushing the atoms around this vacancy. From the undistorted crystal, DFT reached the same energy.", "The remaining notes are on the crystal's structure and ground state.", "The magnetic order is undecided, since the lowest states are too close to rank with confidence. DFT often gives a metal weak moments that the real one lacks, so this one's may not be real."]}, "run_times": {"this_property": ["The learned potential PET-OMat, relaxations of a supercell with a vacancy (47 atoms, 1 defect position): 35 s on 16 vCPUs (AMD EPYC).", "r²SCAN relaxation in a fixed cell, 5 runs (3×3×3 k-mesh, spin-polarised): from 37 s (47 atoms, 4 steps) to 46 s (47 atoms, 6 steps) on 16 vCPUs (AMD EPYC), summing to 3.4 min.", "r²SCAN single point, 4 runs: from 7 s (6 atoms, 6×6×6 k-mesh, spin-polarised) to 31 s (47 atoms, 3×3×3 k-mesh) on 4 vCPUs (AMD EPYC), summing to 73 s.", "r²SCAN single point (47 atoms, 6×6×6 k-mesh): 43 s on 16 vCPUs (AMD EPYC).", "Together these used 79 vCPU-minutes.", "Its runs, timed or not, include those on the perfect crystal, but not any shared ones behind its element's energy."]}}